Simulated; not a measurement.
{"formula": "CaYAu2", "space_group": "P4/mmm", "property": "optical response and colour of a metal", "method": {"name": "r²SCAN", "program": "dft", "known_error": "In our tests on 21 metals, its reflectance near 633 nm missed the measured one by 4 percentage points in the median, but by 19 to 28 in copper, TiN and AuAl₂, and in an earlier test by 38 in VN."}, "notes": ["The spectrum is that of independent particles, without local fields or spin–orbit coupling. The free electrons' damping isn't calculated, but taken as 0.1 eV. The transitions between bands are smeared by 0.1 eV, and their lifetimes, which would smooth peaks and dips, are left out.", "A reflectance is a flat surface's at normal incidence, and the colour is that of its mirror reflection in daylight. They and ε are means over polarisations. The film is free-standing and has that mean ε, and the sunlight is AM1.5G. The sphere is far smaller than the wavelength, and a value for a range is a mean over photon energy. The dip is the lowest clear local minimum from 390 to 750 nm, and its place is only rough.", "r²SCAN puts the filled d bands of Au too high, so any transitions from them begin too low, in a true metal by some tenths of an eV.", "The lowest plasmon is taken as the first energy at which ε₁ rises through zero with an ε₂ under 2, or under 5 if that zero is sharp. The strongest peak of energy loss can lie far higher. Over 8 eV ε₁ often grazes zero, so the plasmon can be many eV wide, and another zero could have counted. Its energy hasn't been tested against measurement."], "caution": "The crystal's structure or ground state is in some doubt; see the notes after the results.", "structure": {"cell": {"a": 3.594, "c": 7.253}, "sites": [["Ca", "1a", 0, 0, 0], ["Y", "1b", 0, 0, 0.5], ["Au", "2h", 0.5, 0.5, 0.2706]], "relaxed_in": "r²SCAN", "starting_structure": "a calculated one from the Alexandria database"}, "values": {"unscreened_plasma_energy_of_free_electrons_eV": 5.71, "least_unscreened_plasma_energy_over_polarisations_eV": 5.64, "polarisation_of_plasmon_and_onset": "none, as they are those of the mean ε", "lowest_plasmon_eV": 10.95, "interband_onset_eV": null, "reflectance_percent": {"450 nm": 31, "550 nm": 43, "633 nm": 65, "650 nm": 67}, "permittivity_at_633_nm": {"ε1": -6.1, "ε2": 5.0}, "dip_in_reflectance": {"wavelength_nm": 480, "reflectance_percent": 28}, "interband_ε2": {"0.5 eV": 46, "0.75 eV": 44, "1 eV": 17, "1.25 eV": 8.4, "1.5 eV": 6.6, "2 eV": 4.4, "3 eV": 7.8, "5 eV": 6.2}, "plasmonic_quality_−ε1/ε2_at_633_nm": 1.2, "colour_CIELAB": {"L*": 73, "a*": 14, "b*": 18, "C*": 23}, "sunlight_absorbed_by_an_opaque_piece_percent": 34, "daylight_through_a_10_nm_film_percent": 60, "width_of_hyperbolic_range_eV": 0.0, "absorption_of_a_small_sphere_in_water_um2_per_um3": {"400 to 700 nm": 34, "700 to 1350 nm": 5.5}, "mean_interband_ε2_from_800_to_2500_nm": 23}, "ground_state": {"method": "r²SCAN", "program": "dft", "energy_above_hull_meV_per_atom": 31, "magnetic_order": "none"}, "notes_on_the_results": {"notes": ["The free electrons' plasma energy is 5.71 eV (5.7 across c and 5.6 along c). The mean ε₁ first rises through zero at 2.49 eV, but with an ε₂ of 4.8 that is too damped to count as a plasmon. With such a loss a zero counts only if its width is under a fifth of its energy, and this one's width is 0.94 eV. The lowest zero that is sharp, or has little loss, is the plasmon at 10.95 eV.", "Up to 8 eV, the mean ε₂ of the transitions between bands has local peaks of 7.9 at 3.1 eV and 6.3 at 4.9 eV. It is already over 1 at 0.3 eV, the lowest energy that is looked at, so no onset is given. A clear window, in which it stays under 1 just above the plasmon, is looked for only where the plasmon lies under 5 eV.", "At 633 nm, depending on the polarisation, it reflects 68% across c and 59% along c, a contrast of 8 points by the unrounded values.", "Between 0.5 and 5 eV, a small sphere of it in water absorbs with its most prominent peak at 2.15 eV, where its cross-section for each volume is 49 μm² per μm³ and ε is −3.4 + 4.7i for the polarisation that absorbs most. By 5 eV that cross-section has risen further, to 60. The sphere's plasmon needs ε₁ near −3.5 and a small ε₂.", "From 3.11 eV to 3.77 eV, ε₁ is negative for one polarisation and positive for another, and that is the widest of several such stretches. But to count as hyperbolic it has to be larger in size than ε₂ in both, and no such range is 0.05 eV wide. Within that stretch it comes nearest at 3.27 eV, where ε is −1.1 + 7.6i across c and 1.0 + 7.2i along c.", "The remaining notes are on the crystal's structure and ground state.", "Learned potentials relaxed some other structures of this formula and put them higher, and DFT didn't calculate them, so one may still be lower.", "Spin–orbit coupling takes the ground state's density of states at the Fermi level from 0.65 to 0.51 per eV per atom."]}, "run_times": {"this_property": ["r²SCAN single point with independent-particle optics (4 atoms, 576 k-points, 69 bands, k·p interpolation between the k-points): 35 s on 4 vCPUs (AMD EPYC)."]}}